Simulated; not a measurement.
{"formula": "Zn2GeSiN4", "space_group": "P2_1", "property": "electric field gradients and quadrupole couplings", "method": {"name": "r²SCAN", "program": "dft", "known_error": "In our tests on 74 crystals, 83 quadrupole couplings of various elements lay typically 10% from the measured ones, and within 25% four times in five, though small ones can be far off."}, "notes": ["The gradients are for atoms at rest. Vzz is the tensor's principal value of largest size. A coupling is the size of eQVzz/h, for the isotope's tabulated quadrupole moment Q (Stone, IAEA, INDC(NDS)-0833, 2021). A site's number counts its element's sites in the structure's order.", "The remaining notes are on the crystal's structure and ground state.", "The gap in r²SCAN is typically 20 to 30% too narrow, by our tests."], "caution": "Some of these results are doubtful; see the notes after them.", "structure": {"cell": {"a": 5.343, "b": 5.098, "c": 6.342, "beta": 90.25}, "sites": [["Zn", "2a", 0.0787, 0, 0.3721], ["Zn", "2a", 0.4106, 0.5009, 0.8788], ["Ge", "2a", 0.4245, 0.503, 0.3704], ["Si", "2a", 0.0742, -0.0011, 0.8786], ["N", "2a", 0.0573, 0.3423, 0.9035], ["N", "2a", 0.091, 0.4007, 0.3482], ["N", "2a", 0.3864, 0.8991, 0.8603], ["N", "2a", 0.4361, 0.8653, 0.3879]], "relaxed_in": "r²SCAN", "starting_structure": "a calculated one from the Materials Project"}, "values": {"sites": {"Zn1": {"Vzz_1e21_V_per_m2": 1.89, "asymmetry": 0.53, "isotope": "67Zn", "quadrupole_coupling_size_MHz": 5.57, "highest_NQR_line_MHz": 1.59}, "Zn2": {"Vzz_1e21_V_per_m2": -1.44, "asymmetry": 0.97, "isotope": "67Zn", "quadrupole_coupling_size_MHz": 4.24, "highest_NQR_line_MHz": 1.13}, "Ge": {"Vzz_1e21_V_per_m2": -1.0, "asymmetry": 0.99, "isotope": "73Ge", "quadrupole_coupling_size_MHz": 4.75, "highest_NQR_line_MHz": 0.725}, "Si": {"Vzz_1e21_V_per_m2": 0.45, "asymmetry": 0.62}, "N1": {"Vzz_1e21_V_per_m2": -1.64, "asymmetry": 0.81, "Vzz_axis": "at 87° to its shortest bond (to Si)", "isotope": "14N", "quadrupole_coupling_size_MHz": 0.81, "highest_NQR_line_MHz": 0.772}, "N2": {"Vzz_1e21_V_per_m2": 2.86, "asymmetry": 0.52, "Vzz_axis": "towards a neighbouring Ge", "isotope": "14N", "quadrupole_coupling_size_MHz": 1.41, "highest_NQR_line_MHz": 1.24}, "N3": {"Vzz_1e21_V_per_m2": 2.6, "asymmetry": 0.5, "Vzz_axis": "towards a neighbouring Ge", "isotope": "14N", "quadrupole_coupling_size_MHz": 1.29, "highest_NQR_line_MHz": 1.13}, "N4": {"Vzz_1e21_V_per_m2": 3.25, "asymmetry": 0.98, "isotope": "14N", "quadrupole_coupling_size_MHz": 1.61, "highest_NQR_line_MHz": 1.6}}}, "ground_state": {"method": "r²SCAN", "program": "dft", "energy_above_hull_meV_per_atom": 6, "magnetic_order": "none"}, "notes_on_the_results": {"notes": ["By Löwdin's projections, N2's p orbital along the axis of Vzz holds 1.41 electrons, and the two across it 1.61 each on average; N3's p orbital along the axis of Vzz holds 1.41 electrons, and the two across it 1.62 each on average; N4's p orbital along the axis of Vzz holds 1.38 electrons, and the two across it 1.62 each on average. These counts move charge from anions to cations, so they compare only between sites with like neighbours, and to about 0.03 electron. In our tests such counts followed large changes of a gradient, but not always those of about 10%.", "Where the asymmetry is near 1, Vzz's sign and axis say little."]}, "run_times": {"this_property": ["r²SCAN single point with electric field gradients (16 atoms, 216 k-points): 8 s on 16 vCPUs (AMD EPYC).", "r²SCAN single point (16 atoms, 216 k-points): 12 s on 16 vCPUs (AMD EPYC).", "Together these used 5.3 vCPU-minutes."]}}